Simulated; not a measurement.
{"formula": "Zr3Cu2AuAl3", "space_group": "P-62m", "property": "electric field gradients and quadrupole couplings", "method": {"name": "r²SCAN", "program": "dft", "known_error": "These runs use's own PAW data, which differ from the ground state's."}, "notes": ["The gradients are for atoms at rest. Vzz is the tensor's principal value of largest size. A coupling is the size of eQVzz/h, for the isotope's tabulated quadrupole moment Q (Stone, IAEA, INDC(NDS)-0833, 2021).", "Spin–orbit coupling is left out, which can move the gradients at and beside Au. In our tests it moved some heavy elements' by next to nothing, and Bi's in Bi₂Se₃ by over half."], "caution": "Some of these results are doubtful; see the notes after them.", "values": {"sites": {"Zr": {"Vzz_1e21_V_per_m2": -8.64, "asymmetry": 0.58, "isotope": "91Zr", "quadrupole_coupling_size_MHz": 36.8, "highest_NQR_line_MHz": 10.4}, "Cu": {"Vzz_1e21_V_per_m2": -3.7, "asymmetry": 0.0, "isotope": "63Cu", "quadrupole_coupling_size_MHz": 19.7, "highest_NQR_line_MHz": 9.84}, "Au": {"Vzz_1e21_V_per_m2": -9.28, "asymmetry": 0.0, "Vzz_axis": "along c", "isotope": "197Au", "quadrupole_coupling_size_MHz": 123, "highest_NQR_line_MHz": 61.4}, "Al": {"Vzz_1e21_V_per_m2": -0.81, "asymmetry": 0.54, "isotope": "27Al", "quadrupole_coupling_size_MHz": 2.87, "highest_NQR_line_MHz": 0.818}}}, "structure": {"cell": {"a": 6.627, "c": 4.074}, "sites": [["Zr", "3f", 0.4267, 0, 0], ["Cu", "2d", "1/3", "2/3", 0.5], ["Au", "1a", 0, 0, 0], ["Al", "3g", 0.7449, 0, 0.5]], "relaxed_in": "r²SCAN", "starting_structure": "a calculated one from the Open Quantum Materials Database"}, "ground_state": {"method": "r²SCAN", "program": "dft", "energy_above_hull_meV_per_atom": 11, "magnetic_order": "none"}, "notes_on_the_results": {"notes": ["By Löwdin's projections in the DFT code, Au's d orbitals hold 9.46 electrons, and dxy + dx²−y² − (dxz + dyz)/2 − dz² is 0.00, with z along the axis of Vzz. These counts move charge from anions to cations, so they compare only between sites with like neighbours, and to about 0.03 electron. A positive imbalance makes Vzz more positive, but uneven p orbitals, which aren't counted, often outweigh it.", "The gradient at Au is less sure than the known error says. Those of linear gold(I) were 11 to 38% too small, and those of square-planar gold(III) up to 1.9 mm/s off, most of all where the measured one is near zero.", "At Zr, Cu and Al, a coarser mesh of k-points may change the gradient by up to a quarter, or by 0.04 × 10²¹ V/m² where it is small."]}, "run_times": {"this_property": ["r²SCAN single point with electric field gradients (9 atoms, 2,940 k-points): 96 s on 4 vCPUs (Intel Xeon).", "r²SCAN single point with electric field gradients on a coarser k-mesh as a check (9 atoms, 1,600 k-points): 64 s on 4 vCPUs (Intel Xeon).", "r²SCAN single point (9 atoms, 768 k-points): 25 s on 4 vCPUs (AMD EPYC).", "Together these used 12 vCPU-minutes."]}}